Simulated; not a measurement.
{"material": "HfSSe on HfS₂", "family": "stacked monolayers of transition-metal dichalcogenides", "design": {"first": "HfS2", "second": "HfSSe"}, "what": "The band offsets of one monolayer on another. The barrier for an electron is the second sheet's conduction edge less the first's, and for a hole the first's valence edge less the second's. Where a sheet's two faces are of different elements, the one named last faces the other sheet. A polar sheet's free structure may be given either way up. No sheet's stability was tested. Structures are Cartesian, in Å.", "method": "Each free sheet is relaxed in r²SCAN+rVV10 within its structure type, after a rough relaxation in PBEsol. Its band edges against the vacuum are HSE06's, with r²SCAN's shift by spin–orbit coupling. A slightly strained common cell, relaxed in r²SCAN+rVV10, adds the dipole that joining makes. It stands for a twisted or incommensurate stack, on which the spacing and binding depend. The sheets' mixing of states and screening of each other are left out, as are excitons, and an alloy is one ordered cell. All is in VASP, without spin polarisation.", "check_against_measurements": {"summary": "Five measured barriers for electrons, all between dichalcogenides of Mo, W or Pt, were missed by 0.07 eV on average, and the difference between two that share a sheet by 0.13 eV, against 0.29 for predicting no change. Three are differences of excitons' energies that neglect their binding, so are probably too small (Baranowski 2017, Catanzaro 2023, Zhao 2024), one is converted from a valence offset (Li 2021, with Goryca 2019's gaps), and the only one from tunnelling spectra was missed by 0.26 eV (Zhang 2025). No polar sheet, no sheet of Zr, Hf or Pd, and no gap or binding energy was checked.", "properties": {"barrier for electrons": {"bar": "missed, with only five measured junctions and four independent changes, where it asks for six of each (their error in a change was 0.13 eV, against 0.29 for predicting none)", "least_change_taken_as_resolved": "0.3 eV"}}, "failed": {"barrier for holes": "an error in a change of 1.12 eV, against a bar of 0.35 and 1.07 for predicting no change, mostly through three doubtful measurements among nine"}}, "caution": "Some of these results are doubtful; see the notes after them.", "first": {"name": "HfS2", "formula": "HfS2", "structure_type": "octahedra, like CdI₂", "edges_against_the_facing_vacuum_eV": {"r2SCAN": {"valence": -6.692, "conduction": -5.065}, "HSE06": {"valence": -6.999, "conduction": -4.911}, "HSE06_with_spin_orbit_shift": {"valence": -6.925, "conduction": -4.918}}, "edges_in_this_cell's_zone": ["Γ", "M"], "gap_eV": 2.007, "least_direct_gap_eV": 2.883, "vacuum_rise_from_far_to_facing_side_eV": 0.0, "before_relaxing": {"symbols": ["S", "Hf", "S"], "cell": [[3.6465, 0.0, 0.0], [-1.82325, 3.157962, 0.0], [0.0, 0.0, 16.877623]], "positions": [[-0.0, 2.105308, 7.0], [0.0, 0.0, 8.438812], [1.82325, 1.052654, 9.877623]]}, "relaxed": {"symbols": ["S", "Hf", "S"], "cell": [[3.628752, 0.0, 0.0], [-1.814376, 3.142591, 0.0], [0.0, 0.0, 16.875097]], "positions": [[-0.0, 2.095061, 7.0], [-0.0, 0.0, 8.437548], [1.814376, 1.04753, 9.875097]]}}, "second": {"name": "HfSSe", "formula": "HfSeS", "structure_type": "octahedra, like CdI₂", "edges_against_the_facing_vacuum_eV": {"r2SCAN": {"valence": -6.143, "conduction": -4.984}, "HSE06": {"valence": -6.394, "conduction": -4.838}, "HSE06_with_spin_orbit_shift": {"valence": -6.246, "conduction": -4.835}}, "edges_in_this_cell's_zone": ["Γ", "M"], "gap_eV": 1.411, "least_direct_gap_eV": 2.289, "vacuum_rise_from_far_to_facing_side_eV": 0.069, "before_relaxing": {"symbols": ["S", "Hf", "Se"], "cell": [[3.6465, 0.0, 0.0], [-1.82325, 3.157962, 0.0], [0.0, 0.0, 17.129279]], "positions": [[-0.0, 2.105308, 7.0], [0.0, 0.0, 8.438812], [1.82325, 1.052654, 10.129279]]}, "relaxed": {"symbols": ["S", "Hf", "Se"], "cell": [[3.689182, 0.0, 0.0], [-1.844591, 3.194925, 0.0], [0.0, 0.0, 16.992775]], "positions": [[-0.0, 2.12995, 7.0], [-0.0, 0.0, 8.385896], [1.844591, 1.064975, 9.992775]]}}, "alignment": "type II, with electrons in HfS₂ and holes in HfSSe, 1.33 eV apart", "barriers_from_first_into_second_eV": {"electron": 0.078, "hole": -0.674}, "stack": {"principal_strains": [[0.0084, 0.0084], [-0.0082, -0.0082]], "spacing_A": 3.364, "rigid_binding_meV_per_A2": 13.85, "rise_of_second_sheet_by_the_dipole_eV": -0.004, "before_relaxing": {"symbols": ["S", "Hf", "S", "S", "Hf", "S", "S", "Hf", "S", "S", "Hf", "S", "S", "Hf", "S", "S", "Hf", "S", "S", "Hf", "S", "S", "Hf", "Se", "S", "Hf", "Se", "S", "Hf", "Se", "S", "Hf", "Se", "S", "Hf", "Se", "S", "Hf", "Se", "S", "Hf", "Se"], "cell": [[9.681046, 0.0, 0.0], [-4.840523, 8.384032, 0.0], [0.0, 0.0, 23.206872]], "positions": [[4.149019, 0.798479, 7.0], [6.22353, 1.197719, 8.437548], [4.840523, 2.794677, 9.875097], [3.457516, 4.391636, 7.0], [5.532026, 4.790875, 8.437548], [4.14902, 6.387834, 9.875097], [0.691503, 1.996198, 7.0], [2.766013, 2.395438, 8.437548], [1.383007, 3.992396, 9.875097], [2.766013, 7.984792, 7.0], [0.0, 0.0, 8.437548], [8.29804, 1.596959, 9.875097], [-0.0, 5.589355, 7.0], [2.07451, 5.988594, 8.437548], [0.691504, 7.585553, 9.875097], [6.915033, 3.193917, 7.0], [-0.691503, 3.593157, 8.437548], [-2.07451, 5.190115, 9.875097], [-3.457517, 6.787074, 7.0], [-1.383007, 7.186313, 8.437548], [2.07451, 0.39924, 9.875097], [2.38451, 5.360115, 16.206872], [1.693007, 7.356313, 14.820976], [0.31, 5.759355, 13.214097], [5.150523, 2.964677, 16.206872], [4.45902, 4.960875, 14.820976], [3.076013, 3.363917, 13.214097], [7.916536, 0.56924, 16.206872], [7.225033, 2.565438, 14.820976], [5.842026, 0.968479, 13.214097], [-1.073007, 4.162396, 16.206872], [-1.76451, 6.158594, 14.820976], [6.53353, 4.561636, 13.214097], [1.693007, 1.766958, 16.206872], [1.001503, 3.763157, 14.820976], [-0.381503, 2.166198, 13.214097], [-0.381503, 7.755553, 16.206872], [3.767516, 1.367719, 14.820976], [-2.456013, 8.154792, 13.214097], [5.842026, 6.557834, 16.206872], [0.31, 0.17, 14.820976], [3.767517, 6.957074, 13.214097]]}, "relaxed": {"symbols": ["S", "Hf", "S", "S", "Hf", "S", "S", "Hf", "S", "S", "Hf", "S", "S", "Hf", "S", "S", "Hf", "S", "S", "Hf", "S", "S", "Hf", "Se", "S", "Hf", "Se", "S", "Hf", "Se", "S", "Hf", "Se", "S", "Hf", "Se", "S", "Hf", "Se", "S", "Hf", "Se"], "cell": [[9.681046, 0.0, 0.0], [-4.840523, 8.384032, 0.0], [0.0, 0.0, 23.22979]], "positions": [[4.149473, 0.799301, 7.000482], [6.223588, 1.197825, 8.423687], [4.84149, 2.795088, 9.85217], [3.45787, 4.390407, 7.00005], [5.531805, 4.790528, 8.423873], [4.150586, 6.383405, 9.840105], [0.691285, 1.995671, 7.0], [2.76605, 2.39576, 8.423987], [1.383123, 3.991957, 9.851858], [2.766506, 7.985522, 7.000178], [-7.4e-05, 0.000271, 8.424427], [8.294517, 1.595669, 9.846502], [0.000539, 5.589422, 7.000196], [2.074, 5.98849, 8.424449], [0.690867, 7.586215, 9.851316], [6.914458, 3.193676, 7.000427], [-0.690851, 3.593345, 8.424418], [-2.072172, 5.191134, 9.847719], [-3.45825, 6.787205, 7.000222], [-1.382694, 7.185724, 8.424089], [2.073857, 0.403024, 9.840241], [2.384032, 5.359107, 16.228777], [1.69205, 7.356404, 14.829387], [0.308769, 5.758599, 13.205389], [5.150775, 2.964887, 16.229394], [4.459143, 4.960608, 14.828917], [3.075685, 3.364154, 13.207007], [7.917105, 0.569619, 16.229575], [7.224995, 2.564748, 14.828609], [5.842717, 0.969939, 13.207021], [-1.073269, 4.163292, 16.228543], [-1.764389, 6.158096, 14.829622], [6.529943, 4.559396, 13.210952], [1.693458, 1.767255, 16.22979], [1.001684, 3.763411, 14.830196], [-0.377945, 2.167898, 13.211749], [-0.380451, 7.754602, 16.229389], [3.767884, 1.368473, 14.828513], [-2.454044, 8.151768, 13.218137], [5.841094, 6.557919, 16.228453], [0.310058, 0.170334, 14.829038], [3.765194, 6.960492, 13.218125]]}}, "notes_on_the_results": {"warnings": ["One barrier is too near zero for this method to settle the type of alignment."]}, "run_times": ["r²SCAN+rVV10 relaxation of a free sheet in VASP, on 9×9 k-points, 2 runs (3 atoms): 265 to 1,118 s each on 16 vCPUs (AMD EPYC, Intel Xeon).", "r²SCAN and HSE06 bands of a free sheet in VASP, on 18×18 k-points (3 atoms): 206 s on 16 vCPUs (Intel Xeon).", "r²SCAN bands of a free sheet with spin–orbit coupling in VASP, on 36×36 k-points (3 atoms): 525 s on 16 vCPUs (AMD EPYC).", "r²SCAN and HSE06 bands of a free sheet in VASP, on 12×12 k-points (3 atoms): 145 s on 16 vCPUs (Intel Xeon).", "r²SCAN bands of a free sheet with spin–orbit coupling in VASP, on 24×24 k-points (3 atoms): 318 s on 16 vCPUs (Intel Xeon).", "r²SCAN+rVV10 search for the stack's spacing in VASP, on 3×3 k-points (42 atoms): 643 s on 16 vCPUs (Intel Xeon).", "r²SCAN+rVV10 relaxation of the stack in VASP, on 3×3 k-points (42 atoms): 1,450 s on 16 vCPUs (AMD EPYC).", "r²SCAN+rVV10 energy and dipole of the stack in VASP, on 3×3 k-points (42 atoms): 1,090 s on 16 vCPUs (AMD EPYC).", "r²SCAN+rVV10 energy and dipole of the stack's lower sheet in VASP, on 3×3 k-points (21 atoms): 631 s on 16 vCPUs (AMD EPYC).", "r²SCAN+rVV10 energy and dipole of the stack's upper sheet in VASP, on 3×3 k-points (21 atoms): 561 s on 16 vCPUs (AMD EPYC)."]}